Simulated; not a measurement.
{"formula": "Cu3Ti2Ta2O12", "space_group": "C2/m", "property": "surface energy and band edges", "of": {"face": "(1 1 0)", "terminations": ["2 O, with O at 0.28 Å beneath it as cut", "2 O, with Cu2TiTaO2 at 0.99 Å beneath it as cut"]}, "method": {"name": "r²SCAN on a slab", "program": "dft"}, "notes": ["The cut breaks 5.1 Ta–O (1.98 Å), 5.1 Ti–O (1.98 Å) and 2.6 Cu–O (1.95 Å) bonds per nm², besides 7.7 Cu–O (2.74 to 2.75 Å) contacts, for the two new faces together.", "The slab's two sides differ, so its energy and stress are their means, and any pair of numbers is in the order of the terminations.", "The slab is bare and stoichiometric. A learned potential (PET-OMat) chose its cut.", "The values leave out spin–orbit coupling.", "The remaining notes are on the crystal's structure and ground state.", "r²SCAN can choose the wrong magnetic order, or give one to a crystal that really has none."], "caution": "Some of these results are doubtful; see the notes after them.", "values": {"mean_surface_energy_J_per_m2": null, "ionisation_energy_eV": null, "electron_affinity_eV": null}, "structure": {"cell": {"a": 10.456, "b": 7.441, "c": 7.433, "beta": 134.67}, "sites": [["Cu", "2a", 0, 0, 0], ["Cu", "2b", 0, 0.5, 0], ["Cu", "2c", 0, 0, 0.5], ["Ti", "4e", 0.25, 0.25, 0], ["Ta", "4f", 0.25, 0.25, 0.5], ["O", "4i", 0.3155, 0, 0.0034], ["O", "4i", 0.3201, 0, 0.6305], ["O", "8j", 0.0004, 0.1886, 0.6826], ["O", "8j", 0.1887, 0.1824, 0.1885]], "relaxed_in": "r²SCAN", "starting_structure": "a calculated one from the Materials Project", "slab": {"atoms": 114, "thickness_A": 15.8, "surface_cell": {"a": 7.43, "b": 10.52, "gamma": 89.6}}}, "ground_state": {"method": "r²SCAN", "program": "dft", "energy_above_hull_meV_per_atom": 24, "magnetic_order": "antiferromagnetic"}, "notes_on_the_results": {"notes": ["As cut, the slab has an electric field inside, from a polar cut or from charge that passes between its sides, and it wasn't relaxed. Another termination of this face needn't have one. Such a field tilts a slab's levels, and makes its energy depend on its thickness. So its figures are unreliable, and none is given as a value.", "The remaining notes are on the crystal's structure and ground state.", "Without a U, the gap in r²SCAN of a compound with moments on an open d shell can be several times too narrow."], "on_the_method": {"known_error": "None applies, since it gives no value."}}, "run_times": {"this_property": ["The learned potential PET-OMat, first guess at the structure, which DFT may not use (38 atoms): 8 s on 4 vCPUs (Intel Xeon).", "The learned potential PET-OMat, screening and relaxations of candidate slabs, 6 runs: from 97 s (at most 96 atoms, 1 face) to 6.5 min (at most 96 atoms, 7 faces) on 16 vCPUs, summing to 22 min.", "r²SCAN single point, 20 runs (spin-polarised): from 12 s (38 atoms, 30 k-points) to 10 min (114 atoms, 64 k-points, cell with vacuum) on 16 vCPUs, summing to 47 min.", "r²SCAN single point, 2 runs (114 atoms, 48 k-points, spin-polarised, cell with vacuum): 9.6 to 11 min each on 32 vCPUs (Intel Xeon).", "r²SCAN relaxation in a fixed cell, 2 runs (spin-polarised, cell with vacuum): 1.8 min (76 atoms, 6 k-points, 8 steps) and 2.8 min (114 atoms, 9 k-points, 7 steps) on 16 vCPUs (AMD EPYC).", "r²SCAN single point with band energies, 2 runs (spin-polarised): 14 s (38 atoms, 3×3×3 k-mesh, bands at 1 k-point) and 3.3 min (114 atoms, 12 k-points, bands at 14 k-points, cell with vacuum) on 16 vCPUs (AMD EPYC).", "HSE06 single point with band energies (38 atoms, 3×3×3 k-mesh, bands at 7 k-points, spin-polarised): 75 s on 32 vCPUs (AMD EPYC).", "HSE06 single point (76 atoms, 6 k-points, spin-polarised, cell with vacuum): 9.2 min on 16 vCPUs (AMD EPYC).", "Together these used 35 vCPU-hours.", "These runs were for 5 cuts of its faces together."]}}